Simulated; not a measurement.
{"formula": "PrOCl", "space_group": "P4/nmm", "property": "effective masses", "method": {"name": "r²SCAN without spin–orbit coupling or phonons, as the bare bands' conductivity masses, averaged over each edge's carriers at 300 K", "program": "Our DFT code and BoltzTraP2 26.3.1", "known_error": "We have no test with 4f electrons in the core, and in our tests against HSE06 with spin–orbit coupling, r²SCAN's mean masses were 8% off for the electrons of 12 semiconductors and 13% off for the holes of nine, which were mostly too light."}, "notes": ["A carrier's mass is the harmonic mean over directions.", "The distance to the next band is the least at one k-point, among the states within 0.1 eV of the edge.", "Real 4f levels, which are left out, can lie within the gap, and then take the place of a band edge.", "Coordinates of k are in the reciprocal axes of the conventional cell.", "The remaining notes are on the crystal's structure and ground state.", "Pr is calculated as trivalent, with its 4f electrons held in the core, so their moment and levels are left out. Its PAW file is pslibrary's, regenerated with an added f projector that was set by agreement with VASP.", "The gap in r²SCAN is usually too narrow, but the 4f levels that are left out, above all Pr's and Tb's, can really lie inside a wide gap, and make the real one narrower still."], "caution": "Some of these results are doubtful; see the notes after them.", "structure": {"origin_choice": 2, "cell": {"a": 4.092, "c": 6.847}, "sites": [["Pr", "2c", 0.25, 0.25, 0.175], ["O", "2a", 0.75, 0.25, 0], ["Cl", "2c", 0.25, 0.25, 0.6284]], "relaxed_in": "r²SCAN", "starting_structure": "a measured one from the Crystallography Open Database"}, "values": {"electron_mass_mₑ": 0.52, "electron_masses_by_direction_mₑ": {"in the ab plane": 0.46, "along c": 0.71}, "electron_density_of_states_mass_mₑ": 0.53, "effective_density_of_conduction_states_at_300_K_per_cm3": 9.6e+18, "conduction_bottom_at": "Γ", "distance_to_the_next_conduction_band_eV": 0.44, "hole_mass_mₑ": 2.7, "hole_masses_by_direction_mₑ": {"in the ab plane": 2.0, "along c": 8.5}, "hole_density_of_states_mass_mₑ": 14, "effective_density_of_valence_states_at_300_K_per_cm3": 1.3e+21, "valence_top_at": "near k = (0.21, 0, 0.5)", "distance_to_the_next_valence_band_eV": 0.0}, "ground_state": {"method": "r²SCAN", "program": "our DFT code", "energy_above_hull_meV_per_atom": 0, "magnetic_order_without_4f_moments": "none"}, "notes_on_the_results": {"notes": ["HSE06 puts the valence top at Γ, so the holes' masses may differ from these."]}, "run_times": {"this_property": ["Our DFT code, r²SCAN single point with band energies, 7 runs (6 atoms, 72 k-points): from 4 s (bands at 1 k-point) to 12 s (bands at 270 k-points) on 4 vCPUs (AMD EPYC), summing to 53 s.", "BoltzTraP2, band interpolation and Boltzmann transport (6 atoms, 5 bands, 649 irreducible k-points): 27 s on 4 vCPUs (AMD EPYC).", "Together these used 5.3 vCPU-minutes."]}}